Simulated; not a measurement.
{"formula": "La2MgZrO6", "space_group": "P2_1/c", "property": "electronic permittivity and Born charges", "method": {"name": "HSE06 perturbation theory, with the ions held, on the structure from r²SCAN", "program": "dft", "known_error": "In our tests of HSE06 on 19 crystals without moments, the electronic permittivity was typically 2% from the measured one, and at worst 35% too low."}, "notes": ["The indices and the reflectance, at normal incidence, hold well below the gap and above the vibrations, and the polarisability is by Clausius and Mossotti's relation. A single permittivity is a mean over directions, and the single index and the reflectance follow from the mean electronic permittivity. The principal indices are listed lowest first, and the birefringence is their spread.", "Tensors have x along a and y in the plane of a and b, and a Born tensor is that of the atom at its site's listed position, with a row for each direction of the field. An element's sites are numbered in the structure's order.", "The structure's stability wasn't tested in HSE06.", "The remaining notes are on the crystal's structure and ground state.", "The gap in r²SCAN is typically 20 to 30% too narrow, by our tests."], "values": {"electronic_permittivity": 4.14, "refractive_index": 2.04, "principal_refractive_indices": [2.015, 2.033, 2.057], "birefringence": 0.041, "reflectance_below_the_gap": 0.116, "electronic_polarisability_Å3_per_formula_unit": 16.2, "electronic_permittivity_tensor": [[4.22, 0, 0.04], [0, 4.13, 0], [0.04, 0, 4.07]], "born_charges_e": [{"site": "La", "mean": 4.12, "tensor": [[4.34, 0.3, 0.18], [0.11, 4.12, -0.03], [-0.14, 0.18, 3.9]]}, {"site": "Mg", "mean": 2.32, "tensor": [[2.3, 0.09, -0.09], [0.02, 2.33, 0.07], [0.01, 0.06, 2.32]]}, {"site": "Zr", "mean": 4.87, "tensor": [[4.95, -0.05, -0.19], [0.42, 4.76, -0.23], [0.51, 0, 4.89]]}, {"site": "O1", "mean": -2.55, "tensor": [[-2.88, 0.19, -0.22], [0.19, -2.42, 0.11], [-0.27, 0, -2.34]]}, {"site": "O2", "mean": -2.57, "tensor": [[-2.38, -0.21, -0.22], [-0.23, -3.01, -0.43], [-0.24, -0.44, -2.34]]}, {"site": "O3", "mean": -2.59, "tensor": [[-2.71, 0.33, 0.4], [0.29, -2.24, 0.17], [0.39, 0.19, -2.82]]}]}, "structure": {"cell": {"a": 5.671, "b": 5.784, "c": 9.856, "beta": 124.85}, "sites": [["La", "4e", 0.2377, 0.0435, 0.7488], ["Mg", "2a", 0, 0, 0], ["Zr", "2d", 0.5, 0, 0.5], ["O", "4e", 0.1548, 0.2035, 0.4498], ["O", "4e", 0.2432, 0.7061, 0.4471], ["O", "4e", 0.348, 0.0315, 0.2507]], "relaxed_in": "r²SCAN", "starting_structure": "a calculated one from the Alexandria database"}, "ground_state": {"method": "r²SCAN", "program": "dft", "energy_above_hull_meV_per_atom": 4, "magnetic_order": "none"}, "run_times": {"this_property": ["HSE06 single point (20 atoms, 12 k-points): 24 s on 16 vCPUs (Intel Xeon).", "HSE06 DFPT permittivity and Born charges with their ground state (20 atoms, 12 k-points, further k-points of its own for the field's response): 50 s on 16 vCPUs (AMD EPYC).", "Together these used 20 vCPU-minutes."]}}